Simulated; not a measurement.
{"formula": "Ir2PdZn8", "space_group": "Immm", "property": "Bader charges", "method": {"name": "r²SCAN, with Bader's analysis of the density", "program": "our DFT code", "known_error": "In our tests on over 100 crystals, our DFT code's and VASP's mean charges of an element differed by 0.01 e in the median, and by about 0.3 e at most, in perchlorates, where our DFT code's match a calculation with all the electrons."}, "notes": ["Sites are numbered by element in the order of the structure's list, and are given only where an element's atoms differ by 0.05 e or more.", "A Bader charge is not an oxidation state: in a salt it's usually smaller, and in an alloy it also counts how the atoms share the space.", "Our own script averages the atoms' charges, and gives any maximum of the density on a bond between two like atoms of a non-metal or metalloid to those atoms.", "Electrons between the atoms, as in an electride, count as an atom's unless the density has a maximum there.", "The values leave out spin–orbit coupling."], "values": {"mean_charges_e": {"Ir": -1.13, "Pd": -0.65, "Zn": 0.36}, "charges_of_unlike_sites_e": {"Zn1": 0.27, "Zn2": 0.41, "Zn3": 0.39}, "mean_basin_volumes_Å3": {"Ir": 20.4, "Pd": 17.7, "Zn": 12.4}}, "structure": {"cell": {"a": 4.143, "b": 6.894, "c": 11.04}, "sites": [["Ir", "4i", 0, 0, 0.2906], ["Pd", "2a", 0, 0, 0], ["Zn", "4h", 0, 0.1835, 0.5], ["Zn", "4j", 0.5, 0, 0.1443], ["Zn", "8l", 0, 0.2969, 0.1483]], "relaxed_in": "r²SCAN", "starting_structure": "a calculated one from the Alexandria database"}, "ground_state": {"method": "r²SCAN", "program": "our DFT code", "energy_above_hull_meV_per_atom": 55, "magnetic_order": "none"}, "run_times": {"this_property": ["Our DFT code, r²SCAN single point with Bader charges (11 atoms, 576 k-points): 53 s on 4 vCPUs (AMD EPYC)."]}}